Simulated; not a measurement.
{"formula": "Cs2CeAc2S6", "space_group": "C2/m", "property": "relaxed structure and formation energy", "method": {"name": "r²SCAN+rVV10", "program": "dft", "known_error": "On compounds with a large volume per atom in our tests, it missed measured formation enthalpies by 0.06 eV per atom and volumes by 1.7% on average."}, "notes": ["A learned potential took the relaxation's first steps, and DFT finished it. No distortion of lower symmetry was looked for, except any that an order of spins or orbitals brings, so the crystal may be unstable against one.", "The values with spin–orbit coupling rest on a further run, with no atom moved. All the others leave it out.", "The hull is built from a list of measured and predicted phases of these elements, in the same method. Most of those were relaxed by a learned potential and then loosely by DFT, which in a few left the potential's cell as it was.", "A label such as S1 counts that element's sites, in the structure's order.", "The formation energy is relative to bcc Cs, fcc Ce, fcc Ac and orthorhombic S₈.", "Our list of phases has no other structure of this formula, so none was compared.", "r²SCAN leaves the 4f electron of trivalent Ce at the Fermi level, which can make an insulator a metal. A partly filled 4f shell has several states in r²SCAN, and a calculation can end in one that is up to 0.1 eV per atom above the lowest.", "Actinium has no stable isotope, so this crystal is radioactive.", "The gap in r²SCAN+rVV10 is typically 20 to 30% too narrow, by our tests."], "caution": "Some of these results are doubtful; see the notes after them.", "structure": {"cell": {"a": 7.529, "b": 12.894, "c": 8.492, "beta": 107.24}, "sites": [["Cs", "4g", 0, 0.1705, 0], ["Ce", "2c", 0, 0, 0.5], ["Ac", "4h", 0, 0.3346, 0.5], ["S", "4i", 0.2433, 0, 0.3157], ["S", "8j", 0.2162, 0.1567, 0.6835]], "relaxed_in": "r²SCAN+rVV10", "before_relaxation": {"source": "a calculated one from the Alexandria database", "space_group": "C2/m", "cell": {"a": 7.587, "b": 12.996, "c": 8.587, "beta": 106.98}, "sites": [["Cs", "4g", 0, 0.1687, 0], ["Ce", "2c", 0, 0, 0.5], ["Ac", "4h", 0, 0.3347, 0.5], ["S", "4i", 0.2459, 0, 0.3193], ["S", "8j", 0.2143, 0.1575, 0.6797]]}}, "values": {"formation_energy_eV_per_atom": -2.117, "energy_above_hull_meV_per_atom": 63, "cohesive_energy_eV_per_atom": 5.03, "band_gap_eV": 1.44, "gap_is_direct": true, "least_direct_gap_eV": 1.44, "density_g_per_cm3": 4.44, "volume_Å3_per_atom": 35.79, "magnetic_order": "none", "formation_energy_with_spin_orbit_eV_per_atom": -2.117, "band_gap_with_spin_orbit_eV": 1.35, "least_direct_gap_with_spin_orbit_eV": 1.35, "dimensions_of_bonding": 3, "is_polar": false, "nearest_neighbours_Å": {"Ce–S": 2.74, "Ac–S": 2.97, "Cs–S": 3.53}, "neighbours": {"Cs": "6 S (2 at 3.53, 2 at 3.54 and 2 at 3.65 Å)", "Ce": "6 S (2 at 2.74 and 4 at 2.77 Å) [CeS₆ octahedron, angles 86 to 94°]", "Ac": "6 S (2 at 2.97, 2 at 2.99 and 2 at 3.00 Å) [AcS₆ octahedron, angles 78 to 99°]", "S1": "1 Ce at 2.74 Å, 2 Ac at 2.99 Å and 2 Cs at 3.53 Å", "S2": "1 Ce at 2.77 Å, 2 Ac at 2.97 and 3.00 Å and 2 Cs at 3.54 and 3.65 Å"}, "lowest_mixture_of_other_formulas": [{"formula": "CsAcS2", "space_group": "P6_3/mmc", "share_of_atoms": 0.416, "formation_energy_eV_per_atom": -2.192, "structure_is_by_analogy": true}, {"formula": "CeAc2S5", "space_group": "Pnma", "share_of_atoms": 0.312, "formation_energy_eV_per_atom": -2.436, "structure_is_from": "Alexandria"}, {"formula": "CsCeS2", "space_group": "P6_3/mmc", "share_of_atoms": 0.208, "formation_energy_eV_per_atom": -2.132, "structure_is_by_analogy": true}, {"formula": "Cs2S3", "space_group": "Cmc2_1", "share_of_atoms": 0.065, "formation_energy_eV_per_atom": -1.021, "structure_is_from": "the Materials Project"}], "energy_above_that_mixture_meV_per_atom": 63}, "notes_on_the_results": {"notes": ["Through its 6 S, Ce shares edges with 6 Ac. Through its 6 S, Ac shares edges with 3 Ce and 3 Ac. That count leaves out Cs.", "No moments survive from a start with parallel spins.", "The band gap is direct, at the zone-boundary point k = (0, 1, 0). Here k is in the reciprocal axes of the conventional cell.", "Its Ce comes out tetravalent, with no moment, which is doubtful in a compound without N, O, F or Cl: in our tests Ce was trivalent in all 30 such compounds that had a gap and a measured structure, though most of their formulas ask for that. So the real crystal, if it exists, may have moments on Ce, and then a narrower gap or none, whatever the method's usual error."]}, "run_times": {"relaxation_and_ground_state": ["The learned potential PET-MAD, first guess at the structure, which DFT may not use (11 atoms): 12 s on 4 vCPUs (Intel Xeon).", "r²SCAN+rVV10 single point, 2 runs (11 atoms): 55 s (18 k-points) and 2.0 min (3×3×3 k-mesh, spin-polarised) on 4 vCPUs (Intel Xeon).", "r²SCAN+rVV10 relaxation, 2 runs (11 atoms): 23 s (100 k-points, 2 steps) and 2.1 min (3×3×3 k-mesh, 11 steps) on 16 vCPUs.", "r²SCAN+rVV10 single point with band energies, 2 runs (11 atoms, 3×3×3 k-mesh): 10 s (bands at 30 k-points) and 15 s (bands at 77 k-points) on 16 vCPUs (AMD EPYC).", "r²SCAN+rVV10+SOC single point with band energies (11 atoms, 18 k-points, bands at 8 k-points): 64 s on 16 vCPUs (Intel Xeon).", "Together these used 76 vCPU-minutes."]}}